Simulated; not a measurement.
{"formula": "Li2CaSnBr6", "space_group": "R3", "property": "relaxed structure and formation energy", "method": {"name": "r²SCAN+rVV10", "program": "dft"}, "notes": ["A learned potential took the relaxation's first steps, and DFT finished it. No distortion of lower symmetry was looked for, except any that an order of spins or orbitals brings, so the crystal may be unstable against one.", "The values with spin–orbit coupling rest on a further run, with no atom moved. All the others leave it out.", "The hull is built from a list of measured and predicted phases of these elements, in the same method. Most of those were relaxed by a learned potential and then loosely by DFT, which in a few left the potential's cell as it was.", "A label such as Li1 counts that element's sites, in the structure's order.", "The formation energy is relative to bcc Li, fcc Ca, grey Sn and solid Br₂.", "Our list of phases has no other structure of this formula, so none was compared.", "The gap of a halide in r²SCAN+rVV10 is typically 25 to 35% too narrow, by our tests.", "With spin–orbit coupling a gap in r²SCAN+rVV10 is usually too narrow, so it needn't be nearer the real one than the gap without."], "structure": {"cell": {"a": 7.104, "c": 19.08}, "sites": [["Li", "3a", 0, 0, 0], ["Li", "3a", 0, 0, 0.4976], ["Ca", "3a", 0, 0, 0.1935], ["Sn", "3a", 0, 0, 0.6947], ["Br", "9b", 0.0063, 0.3695, 0.259], ["Br", "9b", 0.007, 0.6208, 0.7593]], "relaxed_in": "r²SCAN+rVV10", "before_relaxation": {"source": "a calculated one from the Alexandria database", "space_group": "R3", "cell": {"a": 7.208, "c": 19.529}, "sites": [["Li", "3a", 0, 0, 0], ["Li", "3a", 0, 0, 0.4958], ["Ca", "3a", 0, 0, 0.1925], ["Sn", "3a", 0, 0, 0.6923], ["Br", "9b", 0.0077, 0.3669, 0.2594], ["Br", "9b", 0.0104, 0.6275, 0.7603]]}}, "values": {"formation_energy_eV_per_atom": -1.606, "energy_above_hull_meV_per_atom": 28, "cohesive_energy_eV_per_atom": 3.39, "band_gap_eV": 3.5, "gap_is_direct": false, "least_direct_gap_eV": 3.53, "density_g_per_cm3": 3.9, "volume_Å3_per_atom": 27.79, "magnetic_order": "none", "formation_energy_with_spin_orbit_eV_per_atom": -1.599, "band_gap_with_spin_orbit_eV": 3.4, "least_direct_gap_with_spin_orbit_eV": 3.45, "dimensions_of_bonding": 3, "is_polar": true, "nearest_neighbours_Å": {"Li–Br": 2.64, "Ca–Br": 2.89, "Sn–Br": 2.96}, "neighbours": {"Li1": "6 Br (3 at 2.70 and 3 at 2.80 Å) [LiBr₆ octahedron, angles 84 to 95°]", "Li2": "6 Br (3 at 2.64 and 3 at 2.87 Å) [LiBr₆ octahedron, angles 84 to 96°]", "Ca": "6 Br (3 at 2.89 and 3 at 2.90 Å) [CaBr₆ octahedron, angles 81 to 103°]", "Sn": "6 Br (3 at 2.96 and 3 at 2.99 Å) [SnBr₆ octahedron, angles 81 to 104°]", "Br1": "2 Li at 2.70 and 2.87 Å, 1 Ca at 2.89 Å and 1 Sn at 2.96 Å", "Br2": "2 Li at 2.64 and 2.80 Å, 1 Ca at 2.90 Å and 1 Sn at 2.99 Å"}, "shortest_distances_of_other_pairs_Å": {"Li–Ca": 3.69, "Li–Sn": 3.76}, "lowest_mixture_of_other_formulas": [{"formula": "LiBr", "space_group": "Fm-3m", "share_of_atoms": 0.4, "formation_energy_eV_per_atom": -1.736, "structure_is_from": "the Materials Project"}, {"formula": "SnBr2", "space_group": "Pnma", "share_of_atoms": 0.3, "formation_energy_eV_per_atom": -0.832, "structure_is_from": "the Materials Project"}, {"formula": "CaBr2", "space_group": "R-3m", "share_of_atoms": 0.3, "formation_energy_eV_per_atom": -2.298, "structure_is_from": "Alexandria"}], "energy_above_that_mixture_meV_per_atom": 28}, "notes_on_the_results": {"notes": ["Through its 6 Br, Li1 shares a face with 1 Ca, edges with 3 Sn, and corners with 6 Li (Li–Br–Li 139 to 143°) and 3 Ca. Through its 6 Br, Li2 shares a face with 1 Sn, edges with 3 Ca, and corners with 6 Li (Li–Br–Li 139 to 143°) and 3 Sn. Through its 6 Br, Ca shares a face with 1 Li, edges with 3 Li, and corners with 3 Li and 6 Sn. Through its 6 Br, Sn shares a face with 1 Li, edges with 3 Li, and corners with 3 Li and 6 Ca.", "The CaBr₂ in the mixture lies 7 meV per atom below a measured form, which is in space group Pnnm (COD 4031227).", "No moments survive from a start with parallel spins.", "The band gap is indirect, from a point near k = (0.27, −0.1, 0.14) to the zone-boundary point k = (0, 0, 1.5). The least direct gap lies at the zone-boundary point k = (0, 0, 1.5). Here k is in the reciprocal axes of the conventional cell."], "on_the_method": {"known_error": "On compounds with a large volume per atom in our tests, it missed measured formation enthalpies by 0.06 eV per atom and volumes by 1.7% on average. Its competing phases and elements may have used any of our builds. Put on one zero, their energies agreed within 0.13 meV per atom in nine of ten, but about one magnetic run in fifty ended in another state."}}, "run_times": {"relaxation_and_ground_state": ["The learned potential PET-MAD, first guess at the structure, which DFT may not use (10 atoms): 13 s on 4 vCPUs (AMD EPYC).", "r²SCAN+rVV10 single point, 3 runs (10 atoms): from 4 s (25 k-points) to 16 s (50 k-points, spin-polarised) on 4 vCPUs (Intel Xeon), summing to 31 s.", "r²SCAN+rVV10 relaxation (10 atoms, 50 k-points, 7 steps): 9 s on 16 vCPUs (Intel Xeon).", "r²SCAN+rVV10 single point with band energies, 3 runs (10 atoms, 50 k-points): from 10 s (bands at 41 k-points) to 13 s (bands at 15 k-points) on 4 vCPUs (Intel Xeon), summing to 33 s.", "r²SCAN+rVV10+SOC single point with band energies, 2 runs (10 atoms, 25 k-points): 7 s (bands at 11 k-points) and 12 s (with a search for the band edges over many further k-points) on 16 vCPUs.", "Together these used 13 vCPU-minutes."]}}